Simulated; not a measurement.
{"formula": "AgAl11O17", "space_group": "Ama2", "property": "band gap", "method": {"name": "HSE06, without phonons or spin–orbit coupling, but for the values that name the coupling", "program": "dft", "known_error": "In our tests on crystals other than halides to which it gave 4 to 6 eV, HSE06 missed 14 measured band gaps by 0.4 eV on average, nearly always too narrow, and 28 edges of absorption by as much, either way."}, "notes": ["HSE06's band edges were sought on its k-mesh, at points where the ground state's bands lie at or near their edges, and where its own levels pointed to a narrower gap. So a place that symmetry doesn't fix is usually taken from those bands, and is only rough.", "Coordinates of k are in the reciprocal axes of the conventional cell."], "caution": "The crystal's structure or ground state is in some doubt; see the notes after the results.", "structure": {"cell": {"a": 22.576, "b": 9.696, "c": 5.597}, "sites": [["Ag", "4b", 0.25, 0.1911, -0.0206], ["Al", "4a", 0, 0, 0.4062], ["Al", "8c", 0.0248, 0.3333, 0.4048], ["Al", "8c", 0.1064, 0.0832, 0.154], ["Al", "8c", 0.1076, 0.0839, 0.6566], ["Al", "8c", 0.1064, 0.3328, 0.9044], ["Al", "8c", 0.1756, 0.3334, 0.4053], ["O", "4b", 0.25, 0.3244, 0.378], ["O", "8c", 0.0498, 0.1572, 0.4049], ["O", "8c", 0.0498, 0.4212, 0.1408], ["O", "8c", 0.0496, 0.4214, 0.6694], ["O", "8c", 0.0555, 0.1664, 0.9044], ["O", "8c", 0.1412, -0.0001, 0.4048], ["O", "8c", 0.1459, 0.2493, 0.6596], ["O", "8c", 0.1459, 0.0026, 0.9064], ["O", "8c", 0.1453, 0.2484, 0.1504]], "relaxed_in": "r²SCAN", "starting_structure": "a calculated one from the Alexandria database"}, "values": {"band_gap_eV": 4.92, "gap_type": "indirect", "valence_top_at": "near k = (0, 1, 0.33)", "conduction_bottom_at": "Γ", "least_direct_gap_eV": 5.0, "least_direct_gap_at": "Γ", "band_gap_with_spin_orbit_eV": 4.86}, "ground_state": {"method": "r²SCAN", "program": "dft", "energy_above_hull_meV_per_atom": 43, "band_gap_eV": 3.64, "magnetic_order": "none"}, "notes_on_the_results": {"notes": ["The gap with spin–orbit coupling is HSE06's, less the 0.06 eV that the coupling takes from the gap in r²SCAN on this structure.", "The remaining notes are on the crystal's structure and ground state.", "The crystal's relaxation moved far from the starting structure."]}, "run_times": {"this_property": ["HSE06 single point with band energies (58 atoms, 12 k-points, bands at 4 k-points): 63 s on 16 vCPUs (AMD EPYC).", "r²SCAN+SOC single point with band energies (58 atoms, 16 k-points, with a search for the band edges over many further k-points): 2.7 min on 16 vCPUs (AMD EPYC).", "Together these used 60 vCPU-minutes.", "Of these, the runs added for a study of the band edges with spin–orbit coupling (methods run: r²SCAN+SOC) used 43 vCPU-minutes.", "A calculation may also rest on runs that weren't added for it."]}}